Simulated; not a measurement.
{"material": "amorphous In₅₃Ga₂₈Sn₁₂Hf₇ oxide", "nominal_atomic_percent": {"Ga": 10.79, "Hf": 2.7, "In": 20.42, "O": 61.46, "Sn": 4.62}, "how_its_cells_were_made": "The learned potential PET-MAD-S 1.6 cooled 6 melts of about 102 atoms (starting temperature 3100 to 3600 K) at 68 to 79 K/ps, with its pressure corrected to DFT's, to 45% of their starting temperature, and then to 300 K in a few ps. VASP, in r²SCAN+rVV10 without spin, then relaxed each glass's atoms and volume at 0 K. Springs kept the hot anions from pairing. So fast a quench leaves more disorder than a real glass has, and the composition may really crystallise or unmix.", "cell": "Number 1 of 6. One cell's values scatter about the glass's.", "atoms_in_the_cell": {"Ga": 11, "Hf": 3, "In": 21, "O": 64, "Sn": 5}, "structure": {"method": "A learned potential's quench, last relaxed in r²SCAN+rVV10 by our DFT code.", "cubic_cell_side_angstrom": 10.95, "positions_angstrom": {"Ga": [[6.95, 0.0, 6.77], [8.06, 2.82, 2.82], [5.85, 6.41, 1.02], [5.35, 2.8, 0.63], [4.11, 5.57, 6.47], [5.17, 2.6, 6.85], [0.51, 1.98, 6.74], [9.72, 9.31, 6.69], [5.82, 9.52, 1.32], [4.83, 9.09, 5.79], [8.47, 2.77, 10.51]], "Hf": [[1.73, 4.2, 4.93], [3.24, 8.34, 10.57], [5.33, 4.46, 3.85]], "In": [[10.8, 8.27, 3.9], [3.53, 7.63, 2.92], [10.42, 0.71, 9.17], [0.84, 6.21, 1.8], [0.32, 2.59, 1.98], [2.82, 2.97, 8.68], [8.37, 0.0, 1.35], [10.36, 6.23, 6.71], [6.52, 4.94, 9.47], [3.02, 4.62, 0.44], [3.4, 0.6, 0.95], [5.58, 1.09, 3.8], [7.22, 8.69, 3.94], [10.72, 4.57, 9.69], [2.01, 0.47, 4.24], [8.63, 3.04, 7.32], [9.1, 5.14, 4.13], [3.01, 10.76, 8.12], [9.53, 0.72, 4.71], [6.3, 0.77, 9.63], [6.96, 8.44, 9.34]], "O": [[10.54, 2.76, 8.25], [8.88, 8.13, 10.15], [10.26, 3.05, 0.1], [8.4, 1.3, 9.37], [9.55, 9.03, 1.93], [7.01, 9.95, 10.9], [10.06, 0.72, 2.62], [8.52, 4.22, 9.21], [3.51, 10.29, 10.05], [0.37, 8.13, 6.05], [4.2, 7.47, 6.72], [4.56, 4.19, 7.73], [2.13, 8.17, 8.82], [8.78, 0.0, 6.75], [1.99, 3.1, 6.57], [3.5, 5.0, 4.64], [9.72, 3.57, 2.91], [8.13, 6.95, 4.59], [5.41, 0.84, 0.62], [10.01, 10.82, 0.02], [7.52, 5.84, 0.39], [6.57, 6.63, 8.31], [5.84, 5.51, 5.64], [3.98, 9.21, 1.43], [10.57, 6.43, 0.14], [7.65, 1.56, 4.09], [8.9, 7.73, 7.23], [5.08, 4.89, 0.1], [9.9, 6.6, 2.7], [6.89, 7.9, 1.86], [1.62, 4.32, 1.96], [4.87, 6.01, 2.54], [3.56, 2.62, 10.89], [7.29, 4.41, 3.4], [4.94, 8.56, 4.04], [5.49, 10.91, 5.64], [7.8, 2.07, 1.18], [1.43, 2.49, 3.91], [6.43, 2.89, 10.06], [4.27, 1.5, 8.09], [9.31, 9.47, 4.74], [0.05, 5.29, 5.0], [6.74, 10.39, 2.72], [3.01, 9.7, 6.34], [1.2, 9.76, 3.18], [6.85, 1.93, 7.22], [5.21, 7.68, 10.56], [3.71, 0.54, 3.11], [9.92, 2.52, 5.73], [10.66, 9.64, 8.35], [0.05, 6.36, 8.59], [6.67, 8.66, 6.06], [5.0, 2.77, 5.06], [0.59, 0.38, 5.74], [6.22, 10.13, 8.29], [1.46, 1.13, 8.43], [2.16, 5.82, 6.66], [5.26, 2.97, 2.44], [1.42, 0.94, 1.16], [1.86, 4.47, 9.67], [1.12, 8.85, 0.2], [2.73, 6.74, 0.83], [1.64, 7.11, 3.51], [8.58, 5.03, 6.42]], "Sn": [[7.28, 6.72, 6.41], [8.81, 7.27, 1.06], [2.21, 7.8, 6.86], [0.28, 10.26, 1.47], [10.87, 8.08, 9.64]]}}, "density": {"method": "The volume that VASP's r²SCAN+rVV10 gave after the learned potential's quench.", "known_error": "It was 4% from the measured density (root mean square) in 45 oxide glasses and dense films.", "g_per_cm3": 6.74}, "thermal_conductivity": {"method": "Calculated by the harmonic theory of Allen and Feldman, in r²SCAN+rVV10 without spin, by our plane-wave PAW DFT code. That relaxed the cell's atoms again at its volume, to 0.003 eV/Å, and found its force constants by perturbation theory, at 500 eV and Γ. They were interpolated to 4×4×4 wavevectors, with the long-ranged forces of the Born charges. A mode's diffusivity sums its couplings to the others by the heat flux, and we gave that sum's delta function a Gaussian's standard deviation of 0.98 meV, which is four spacings of the lower half of the modes. The modes have Bose–Einstein statistics, and the structure is frozen at every temperature. Anharmonicity, the long free paths of sound waves, any electrons' heat and a film's interfaces are left out.", "known_error": "It usually reads low, and it failed its check on films. For about 55 bulk oxide glasses at room temperature, it gave a median 0.8 of the measured value, and 0.65 to 1.1 for eight in ten. About a quarter of those were measured as diffusivities, which we multiplied by our own heat capacities. For 19 oxide and nitride films the median was 0.8 too, but that range was 0.5 to 1.6, and it predicted the changes between one laboratory's films no better than assuming none. In–Zn and In–Ga–Zn oxides read 0.45 to 0.75, and no oxide of Hf or Zr could be checked. Other temperatures are nearly unchecked, and the cold values can be much lower still, as Si₃N₄'s was at 100 K.", "at_300_k_w_per_m_k": 0.79, "along_x_y_and_z_at_300_k_w_per_m_k": [0.846, 0.775, 0.747], "by_temperature_w_per_m_k": {"100 K": 0.431, "150 K": 0.57, "200 K": 0.67, "250 K": 0.74, "300 K": 0.79, "400 K": 0.851, "500 K": 0.884, "600 K": 0.904}}, "dielectric_response": {"method": "Perturbation theory in r²SCAN+rVV10 by our DFT code, on a shifted 2×2×2 mesh, with the ions' part from the harmonic modes at Γ. One soft mode can dominate that part in a cell.", "known_error": "These weren't themselves checked against measurements. In 356 oxide cells both constants were a median 2% above those of a method in VASP, whose static constant erred by about 25% against measured oxides. That one was 1.6 to 1.8 times too high for five of nine films with much La or Zr, and only 0.4 to 0.6 of the four highest measured constants, those of Nb₂O₅, SrTa₂O₆, LaLuO₃ and a bismuth borate.", "electronic_dielectric_constant": 4.26, "static_dielectric_constant": 16.6, "mean_born_charges_e": {"Ga": 2.99, "Hf": 5.04, "In": 3.32, "O": -2.15, "Sn": 4.0}}, "run_times": ["r²SCAN+rVV10 relaxation, perturbation theory with a field and Allen–Feldman sums in our DFT code (104 atoms): 643 s on 16 vCPUs (AMD EPYC)."]}